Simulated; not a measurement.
{"material": "P6₂22 TaGe₂(0001) on P6/mmm TiB₂(10-11)", "family": "joints between two conductors", "design": {"substrate": "TiB2", "film": "TaGe2", "fit": 1}, "method": "One abrupt interface between two stoichiometric slabs in vacuum, at 0 K, with the film strained to the substrate. Indices are on the axes of each space group's standard setting. Each crystal was relaxed beforehand in r²SCAN+rVV10 in VASP. The learned potential PET-MAD ranked its faces and endings, and with D3 chose the arrangement, and but for magnetic metals and some other magnets set the film's thinning and inner displacements and each slab's far face, which DFT holds as they are. r²SCAN+rVV10 in our DFT code (PAW, 480 eV, dipole correction) relaxed up to 6 Å on each side of the interface, and the same atoms of each slab alone, for up to three pairs of endings. The values are those of the pair with the highest work of separation less the cost of its two cuts, which is the potential's less what the bare slabs gain in DFT.", "check_against_measurements": {"summary": "The works were compared with published values for 30 pairs. The 6 pairs of solid elements, whose values rest on estimated surface energies, were 0.27 J/m² off (root mean square), but the 24 of a metal on a carbide, nitride or boride, mostly measured as liquid drops and then raised by 28% (the median by which the solid metals' calculated surface energies exceed their liquids' measured surface tensions), were 1.3 J/m² too high on average, and their differences hardly beat predicting none (1.15 against 1.26 J/m²). The work functions of 41 faces, nearly all of elements, were 0.31 eV off, and 0.11 eV too low on average. Works between other compounds, and the distance, are unchecked. About a fifth of the library was added after this comparison: most of its magnets, ordered alloys and semimetals, every crystal of over 24 atoms, and those with Pr, Nd or a noble gas.", "properties": {"work of separation": {"bar": "missed, with an error in a change of 1.18 J/m², against a bar of 0.45 and 1.44 for predicting no change", "least_change_taken_as_resolved": "1.45 J/m²"}, "contact potential": {"bar": "missed, with an error in a change of 0.41 eV, against a bar of 0.30 and 0.82 for predicting no change", "least_change_taken_as_resolved": "0.45 eV"}}}, "warnings": ["Nothing tests how far the two crystals would react in time, or whether this interface could be grown. Other faces, endings or oxygen contents can give very different values."], "substrate": {"formula": "TiB2", "space_group": "P6/mmm", "lattice_lengths_A": [3.026, 3.026, 3.219], "face": "(10-11)", "cells_in_the_ending": 1, "outer_planes_before_relaxing": "B, Ti at 0.3 Å, B at 0.7 Å, B at 2.0 Å", "on_the_relaxed_bare_face": "each element's outermost atom lies at a depth of 0.0 Å for B and 0.3 Å for Ti", "bare_work_function_eV": 4.61}, "film": {"formula": "TaGe2", "space_group": "P6_222", "lattice_lengths_A": [4.948, 4.948, 6.731], "face": "(0001)", "cells_in_the_ending": 1, "outer_planes_before_relaxing": "TaGe₂, TaGe₂ at 2.2 Å", "on_the_relaxed_bare_face": "each element's outermost atom lies at a depth of 0.0 Å for Ge and 0.6 Å for Ta", "note": "The lattice lengths are the unstrained crystal's, and the bare levels the strained film's.", "bare_work_function_eV": 4.51}, "fit": "3 cells of TaGe₂(0001) on 5 of TiB₂(10-11), with [01-10] along [10-1-2], in 62.8 Å² and 144 atoms; the film is strained by +1.9% and −3.1% in the plane and +0.5% along its normal", "values": {"work_of_separation_J_per_m2": 3.35, "shortest_distance_across_A": 2.2, "contact_potential_eV": -0.1}, "standard_errors": {}, "definitions": {"work_of_separation_J_per_m2": "The energy to part the interface into two relaxed slabs, with the film still strained.", "shortest_distance_across_A": "The shortest distance between an atom of the substrate and one of the film.", "contact_potential_eV": "The film's work function less the substrate's, on the bare faces that join."}, "search": ["the learned potential PET-MAD, with D3's dispersion, relaxed 32 placings, and has a work of separation of 3.82 J/m² for this one", "TiB₂ ends, before relaxing and in one cell of its face, in B, Ti at 0.3 Å, B at 0.7 Å, B at 2.0 Å", "TaGe₂ ends, before relaxing and in one cell of its face, in TaGe₂, TaGe₂ at 2.2 Å", "TaGe₂ is chiral, and the search may have laid it in either hand"], "other_endings": [], "bonding": "shortest distance across 2.20 Å (Ge–B, the film's atom first); contacts within 1.17 times their covalent radii and 0.7 Å of both atoms' shortest: Ge–B 3.2 per nm² at 2.20–2.27 Å, Ta–B 11.1 per nm² at 2.27–2.86 Å, Ge–Ti 11.1 per nm² at 2.55–2.81 Å", "structure": {"cell_A": [[0.0, 8.302, 0.0], [-7.566, -4.151, 0.0], [0.0, 0.0, 38.4]], "symbols": "B Ti B B Ti B B Ti B B Ti B B Ti B B Ti B B Ti B B Ti B B Ti B B Ti B B Ti B B Ti B B Ti B B Ti B B Ti B B Ti B B Ti B B Ti B B Ti B B Ti B B Ti B B Ti B B Ti B B Ti B B Ti B B Ti B B Ti B B Ti B B Ti B B Ti B Ta Ge Ge Ta Ge Ge Ta Ge Ge Ta Ge Ge Ta Ge Ge Ta Ge Ge Ta Ge Ge Ta Ge Ge Ta Ge Ge Ta Ge Ge Ta Ge Ge Ta Ge Ge Ta Ge Ge Ta Ge Ge Ta Ge Ge Ta Ge Ge Ta Ge Ge Ta Ge Ge", "substrate_atoms": 90, "positions_from_the_learned_potential_A": [[-6.05, 1.77, 7.2], [-4.54, 0.08, 7.5], [-4.54, 2.39, 7.66], [-4.54, 3.48, 9.14], [-6.05, 1.69, 9.5], [-6.05, 4.04, 9.81], [-4.54, 0.98, 11.18], [-4.54, 3.34, 11.5], [-6.05, 1.54, 11.84], [-6.05, 2.64, 13.2], [-4.54, 0.84, 13.53], [-4.55, 3.19, 13.86], [-6.05, 0.15, 15.23], [-6.04, 2.5, 15.57], [-4.53, 0.69, 15.89], [-4.51, 1.81, 17.28], [-6.0, 0.0, 17.59], [-6.01, 2.36, 17.93], [-3.02, 1.77, 7.2], [-1.51, 0.08, 7.5], [-1.51, 2.39, 7.66], [-1.51, 3.48, 9.14], [-3.03, 1.69, 9.5], [-3.03, 4.04, 9.81], [-1.51, 0.98, 11.18], [-1.51, 3.34, 11.5], [-3.03, 1.54, 11.84], [-3.03, 2.64, 13.2], [-1.51, 0.84, 13.53], [-1.51, 3.2, 13.86], [-3.02, 0.14, 15.22], [-3.03, 2.5, 15.54], [-1.5, 0.7, 15.87], [-1.51, 1.83, 17.19], [-2.97, 0.0, 17.57], [-3.0, 2.37, 17.8], [-4.54, -2.38, 7.2], [-3.03, 4.23, 7.5], [-3.02, 6.54, 7.66], [-3.03, -0.67, 9.14], [-4.54, -2.46, 9.5], [-4.54, -0.11, 9.81], [-3.03, 5.13, 11.18], [-3.03, -0.81, 11.5], [-4.54, 5.69, 11.84], [-4.54, -1.51, 13.2], [-3.03, 4.99, 13.52], [-3.03, -0.96, 13.87], [-4.55, 4.3, 15.22], [-4.56, -1.66, 15.57], [-3.05, 4.86, 15.86], [-3.05, 5.94, 17.25], [-4.57, 4.15, 17.55], [-4.55, -1.81, 17.94], [-7.56, -2.38, 7.2], [-6.05, 4.23, 7.5], [-6.05, -1.76, 7.66], [-6.05, -0.67, 9.14], [-7.57, -2.46, 9.5], [-0.0, 4.04, 9.81], [-6.05, -3.17, 11.18], [-6.05, -0.81, 11.5], [-7.57, -2.61, 11.84], [-0.0, 2.64, 13.2], [-6.05, -3.31, 13.54], [-6.05, -0.96, 13.87], [-7.56, -4.01, 15.23], [-7.56, -1.65, 15.56], [-6.07, 4.85, 15.91], [-6.08, -2.33, 17.32], [-0.05, 0.0, 17.65], [-0.05, 2.41, 17.89], [-1.51, 5.92, 7.2], [-7.57, 0.08, 7.5], [-7.56, 2.39, 7.66], [-7.57, 3.48, 9.14], [-1.51, 5.84, 9.5], [-1.51, -0.11, 9.81], [-7.57, 0.98, 11.18], [-7.57, 3.34, 11.5], [-1.51, 5.69, 11.84], [-1.51, 6.79, 13.2], [-7.56, 0.84, 13.53], [-7.56, 3.19, 13.87], [-1.51, 4.31, 15.2], [-1.51, 6.64, 15.56], [-7.55, 0.71, 15.89], [-7.55, 1.79, 17.29], [-1.55, 4.19, 17.49], [-1.52, 6.48, 17.78], [-1.39, 1.93, 30.95], [-6.45, -0.86, 31.2], [-3.91, 0.58, 31.2], [-0.14, 3.99, 28.85], [-0.11, 1.19, 28.86], [-2.69, 2.64, 28.87], [-6.44, -2.23, 26.64], [-1.37, 0.53, 26.63], [-1.43, 3.31, 26.63], [-1.4, 1.92, 24.32], [-6.39, -0.85, 24.4], [-3.94, 0.53, 24.4], [-0.14, 3.98, 22.23], [-0.11, 1.2, 22.09], [-2.67, 2.65, 22.03], [-6.33, -2.24, 19.79], [-1.51, 0.64, 19.85], [-1.19, 3.33, 19.87], [-3.91, 6.08, 30.95], [-1.41, 7.44, 31.2], [-6.43, 4.73, 31.2], [-2.66, -0.16, 28.85], [-2.63, 5.34, 28.86], [-5.21, -1.51, 28.87], [-1.4, 6.07, 26.64], [-3.89, 4.68, 26.63], [-3.95, -0.84, 26.63], [-3.92, 6.07, 24.35], [-1.36, 7.46, 24.38], [-6.47, 4.69, 24.38], [-2.67, -0.13, 22.17], [-2.65, 5.37, 22.16], [-5.19, -1.52, 22.12], [-1.41, 6.15, 19.99], [-3.82, 4.71, 19.95], [-3.99, -0.81, 19.83], [-6.43, 1.93, 30.95], [-3.93, 3.29, 31.2], [-1.39, 4.73, 31.2], [-5.18, 3.99, 28.85], [-5.15, 1.19, 28.86], [-0.17, 6.79, 28.87], [-3.92, 1.92, 26.64], [-6.41, 0.53, 26.63], [-6.48, 3.31, 26.63], [-6.45, 1.92, 24.35], [-3.88, 3.3, 24.37], [-1.44, 4.68, 24.41], [-5.19, 3.99, 22.18], [-5.15, 1.21, 22.15], [-0.11, 6.81, 22.15], [-4.08, 1.91, 19.76], [-6.5, 0.61, 20.04], [-6.39, 3.38, 19.83]], "relaxed_positions_A": [[-6.05, 1.77, 7.2], [-4.54, 0.08, 7.5], [-4.54, 2.39, 7.66], [-4.54, 3.48, 9.14], [-6.05, 1.69, 9.5], [-6.05, 4.04, 9.81], [-4.54, 0.98, 11.18], [-4.54, 3.34, 11.5], [-6.05, 1.54, 11.84], [-6.05, 2.64, 13.2], [-4.54, 0.84, 13.54], [-4.54, 3.2, 13.87], [-6.05, 0.14, 15.24], [-6.05, 2.49, 15.59], [-4.53, 0.7, 15.91], [-4.51, 1.8, 17.31], [-6.01, -0.01, 17.6], [-6.01, 2.35, 17.94], [-3.02, 1.77, 7.2], [-1.51, 0.08, 7.5], [-1.51, 2.39, 7.66], [-1.51, 3.48, 9.14], [-3.03, 1.69, 9.5], [-3.03, 4.04, 9.81], [-1.51, 0.98, 11.18], [-1.51, 3.34, 11.5], [-3.03, 1.54, 11.84], [-3.03, 2.64, 13.2], [-1.51, 0.84, 13.53], [-1.51, 3.2, 13.87], [-3.02, 0.14, 15.23], [-3.02, 2.49, 15.55], [-1.5, 0.7, 15.88], [-1.5, 1.83, 17.2], [-2.96, 0.0, 17.57], [-2.99, 2.38, 17.8], [-4.54, -2.38, 7.2], [-3.03, 4.23, 7.5], [-3.02, 6.54, 7.66], [-3.03, -0.67, 9.14], [-4.54, -2.46, 9.5], [-4.54, -0.11, 9.81], [-3.03, 5.13, 11.18], [-3.03, -0.81, 11.5], [-4.54, 5.69, 11.84], [-4.54, -1.51, 13.2], [-3.03, 4.99, 13.53], [-3.03, -0.96, 13.87], [-4.55, 4.29, 15.23], [-4.55, -1.66, 15.57], [-3.04, 4.85, 15.88], [-3.06, 5.94, 17.24], [-4.56, 4.14, 17.56], [-4.55, -1.81, 17.92], [-7.56, -2.38, 7.2], [-6.05, 4.23, 7.5], [-6.05, -1.76, 7.66], [-6.05, -0.67, 9.14], [-7.57, -2.46, 9.5], [-0.0, 4.04, 9.81], [-6.05, -3.17, 11.18], [-6.05, -0.81, 11.5], [-7.57, -2.61, 11.84], [0.0, 2.64, 13.2], [-6.06, -3.31, 13.54], [-6.05, -0.95, 13.87], [-7.56, -4.02, 15.24], [-7.56, -1.66, 15.57], [-6.07, 4.85, 15.93], [-6.08, -2.33, 17.33], [-0.04, -0.01, 17.66], [-0.04, 2.4, 17.9], [-1.51, 5.92, 7.2], [-7.57, 0.08, 7.5], [-7.56, 2.39, 7.66], [-7.57, 3.48, 9.14], [-1.51, 5.84, 9.5], [-1.51, -0.11, 9.81], [-7.57, 0.98, 11.18], [-7.57, 3.34, 11.5], [-1.51, 5.69, 11.84], [-1.51, 6.79, 13.2], [-7.56, 0.84, 13.53], [-7.56, 3.19, 13.87], [-1.51, 4.29, 15.23], [-1.51, 6.64, 15.57], [-7.56, 0.7, 15.92], [-7.56, 1.79, 17.3], [-1.56, 4.18, 17.57], [-1.53, 6.47, 17.81], [-1.34, 1.95, 31.04], [-6.41, -0.84, 31.3], [-3.86, 0.6, 31.3], [-0.09, 4.01, 28.94], [-0.06, 1.21, 28.95], [-2.64, 2.66, 28.96], [-6.4, -2.21, 26.74], [-1.32, 0.55, 26.72], [-1.39, 3.33, 26.72], [-1.36, 1.94, 24.41], [-6.35, -0.82, 24.47], [-3.92, 0.54, 24.47], [-0.1, 4.01, 22.27], [-0.09, 1.2, 22.14], [-2.65, 2.66, 22.15], [-6.33, -2.24, 19.84], [-1.47, 0.6, 19.88], [-1.25, 3.27, 19.96], [-3.86, 6.1, 31.04], [-1.36, 7.47, 31.3], [-6.39, 4.75, 31.3], [-2.62, -0.14, 28.94], [-2.58, 5.37, 28.95], [-5.17, -1.49, 28.96], [-1.35, 6.09, 26.74], [-3.85, 4.7, 26.72], [-3.91, -0.82, 26.72], [-3.89, 6.1, 24.42], [-1.31, 7.49, 24.46], [-6.44, 4.69, 24.45], [-2.6, -0.15, 22.25], [-2.6, 5.38, 22.22], [-5.17, -1.48, 22.15], [-1.36, 6.14, 20.05], [-3.78, 4.77, 19.94], [-3.9, -0.82, 19.85], [-6.39, 1.95, 31.04], [-3.88, 3.32, 31.3], [-1.34, 4.75, 31.3], [-5.14, 4.01, 28.94], [-5.11, 1.21, 28.95], [-0.12, 6.81, 28.96], [-3.87, 1.94, 26.74], [-6.37, 0.55, 26.72], [-6.43, 3.33, 26.72], [-6.39, 1.93, 24.43], [-3.84, 3.34, 24.46], [-1.4, 4.69, 24.48], [-5.15, 4.03, 22.21], [-5.11, 1.22, 22.17], [-0.09, 6.82, 22.22], [-3.91, 1.93, 19.84], [-6.49, 0.59, 20.03], [-6.33, 3.39, 19.86]], "largest_force_eV_per_A": 0.034}, "run_times": ["structure search with the learned potential PET-MAD and D3 (144 atoms): 203 s on 16 vCPUs (AMD EPYC).", "r²SCAN+rVV10 relaxation of a slab in our DFT code, 3 runs (54 to 144 atoms): 53 to 230 s each on 16 vCPUs (AMD EPYC, Intel Xeon).", "r²SCAN+rVV10 single point of a slab in our DFT code, 3 runs (54 to 144 atoms): 65 to 752 s each on 16 vCPUs (AMD EPYC, Intel Xeon)."]}